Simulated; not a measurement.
{"step": "cyclo[C(CH2CH3)(SiCl)CHCHCHCH]* → (EtCp)* + SiCl*", "abbreviations": {"EtCp": "ethylcyclopentadienyl, C7H9"}, "face": "NiSi(111)", "about": "Part of a network of reactions for the thermal atomic layer deposition of NiSi on itself. The slab was cut from the crystal at rev-vdW-DF2's lattice (a = 5.156, b = 3.364, c = 5.600 Å), and is 8.2 Å thick, with its lowest 57% of atoms held and Ni and Si outermost. In rev-vdW-DF2 it had the lowest surface energy, by only 1 to 3%, of 39 endings of 9 low-index faces that aren't polar, each in its smallest cell, at chemical potentials midway between those of the film's equilibria with its two neighbouring solids. In rev-vdW-DF2's tests of this slab with Cl, CO and an adatom, a finer k-mesh than the energies' moved an energy of adsorption by up to 0.01 eV (0.8%), a wider cell (where the site was the same) by 0.009 eV (0.7%), and more held layers by 0.03 eV (2.3%), where the percentages are of those energies' mean size.", "method": "Plane-wave PAW DFT in our DFT code. rev-vdW-DF2 made the structures and vibrations, from starts that learned potentials proposed, and r²SCAN+rVV10, optB88-vdW and RPBE are single points on those structures. optB88-vdW is close kin to rev-vdW-DF2, so their agreement shows little, and RPBE has no dispersion, so it binds large fragments too weakly. A star marks what is adsorbed. Each fragment is alone in its cell on a clean face, where a film that grows is crowded and rough. Energies are electronic, with no zero-point energy unless they say so. The slab is Ni42Si48, with its lowest 51 atoms held, in a cell of 1.16 nm² by 27.5 Å, with a dipole correction. Its k-mesh is 2×2 shifted for structures and 3×3 shifted for energies, which are extrapolated from a Gaussian smearing of 0.2 eV. Each energy had a search for lower electronic states. rev-vdW-DF2's also tested for a magnet, and the other methods have spin only where it found one. Wavenumbers are with the slab held still, so by the reduced mass the stretch of a bond to one of its atoms is too low, by up to about half where that atom is much the lighter. Reactants and products are each at their lowest found, and apart, from runs that aren't among those timed here. Atoms count as bonded within 1.22 times the sum of their covalent radii plus 0.1 Å, and hollows of different stacking aren't told apart.", "search": "The learned potential PET-MAD began 18 scans and 40 guesses with the bonds half made, and refined the lowest, which it also tried at 24 other places. Another learned potential climbed from 32 copies of the lowest tops. DFT tried 3 of the lowest paths, and a lower one may exist. Moves between sites and conformers are taken to be faster than the step. One calculator jumped between all these structures, which is the likely cause of any warning on its trajectory's energy.", "known_errors": ["Against 15 barriers of small molecules on Ru, Rh, Ir and NiAl, derived from measurements (three are those of functionals that match molecular beams, one of them RPBE), the mean absolute error was 0.41 eV (46% of the mean size) in rev-vdW-DF2, 0.50 (55%) in r²SCAN+rVV10, 0.35 (39%) in optB88-vdW and 0.16 (18%) in RPBE. On average rev-vdW-DF2 put the 7 from the gas 0.56 eV (77%) too low, the 5 splittings on the surface 0.29 eV (31%) too low and the 3 recombinations 0.28 eV (22%) too high. In rev-vdW-DF2, 29 differences between them of over 0.2 eV (0.87 on average) were 58% off, and 86% had the right sign. So rev-vdW-DF2 missed our pass mark (0.2 eV and 25%, with differences under 50% off and 85% right in sign). RPBE met it. Trends between faces are barely tested. No measured case had a halogen, a precursor or a large ligand, or was on Mo or a silicide.", "A random 162 steps were searched again on PET-MAD alone, about three times as hard and from another seed. In rev-vdW-DF2 its top was over 0.1 eV lower (about 14% of a typical barrier) in 24, and that much higher in 11. Only 10 of the lower ones were converged saddles that lead to the products, and those were at most 0.5 eV lower.", "As a test of the program alone, VASP made r²SCAN+rVV10 single points on the same structures for 1099 steps of smaller fragments without spin. Its barriers differed from our DFT code's by a mean 0.004 eV (0.6% of their mean size), and by at most 0.03."], "outcome": "The top is a saddle that was converged on DFT's forces, with a negative curvature along its mode. DFT relaxations from its two sides gave the structures before and after it. Those could stop at 0.05 eV/Å, so either may be a shelf and no true minimum.", "top_above_the_reactants_eV": {"rev-vdW-DF2": 0.65, "r²SCAN+rVV10": 0.68, "optB88-vdW": 0.65, "RPBE": 0.66, "range": "0.03 eV, 5% of their mean size (0.03 eV without RPBE)"}, "reaction_energy_eV": {"rev-vdW-DF2": -0.87, "r²SCAN+rVV10": -1.11, "optB88-vdW": -0.78, "RPBE": -0.78, "range": "0.33 eV, 37% of their mean size (0.33 eV without RPBE)", "signs": "agree"}, "rates": {"about": "By transition-state theory, at kT/h over the highest in free energy of the top and the two sides, with no tunnelling, diffusion or count of equivalent paths. Where two fragments meet, a constant is per site, and is to be multiplied by both coverages. The adsorbate's atoms vibrate harmonically on a rigid slab, with imaginary modes and those under 50 cm⁻¹ raised to that, which understates the entropy of what is loosely bound.", "°C": [200, 300, 400], "forward": {"rev-vdW-DF2_zero_point_change_to_the_top_eV": -0.03, "rev-vdW-DF2_prefactor_over_the_top_at_300_°C_per_s": "1.8e+13", "log10_rate_constant_per_s": {"rev-vdW-DF2": [6.6, 7.8, 8.7], "r²SCAN+rVV10": [6.2, 7.5, 8.4], "optB88-vdW": [6.6, 7.8, 8.7], "RPBE": [6.5, 7.7, 8.6], "range": [0.4, 0.3, 0.3], "range_without_RPBE": [0.4, 0.3, 0.3]}}, "backward": {"rev-vdW-DF2_zero_point_change_to_the_top_eV": -0.01, "rev-vdW-DF2_prefactor_over_the_top_at_300_°C_per_s": "1.5e+13", "log10_rate_constant_per_s": {"rev-vdW-DF2": [-3.0, -0.1, 1.9], "r²SCAN+rVV10": [-5.9, -2.5, -0.1], "optB88-vdW": [-2.0, 0.7, 2.6], "RPBE": [-2.0, 0.7, 2.6], "range": [3.9, 3.2, 2.7], "range_without_RPBE": [3.9, 3.2, 2.7]}}}, "in_rev-vdW-DF2": {"apart": {"cyclo[C(CH2CH3)(SiCl)CHCHCHCH]*": "Si to 1 Ni and 3 Si; C to 1 Si (×2)", "(EtCp)*": "C to 1 Si (×3)", "SiCl*": "Si to 2 Ni and 3 Si"}, "along_the_path": {"before": {"eV_against_the_top_on_the_structures_mesh": -0.65, "parting_C8–Si9_Å": 1.96, "bonded": "Si to 1 Ni and 3 Si; C to 1 Si (×2)"}, "top": {"eV_against_the_top_on_the_structures_mesh": 0.0, "parting_C8–Si9_Å": 2.9, "bonded": "Si to 1 Ni and 3 Si; C to 1 Si (×2)"}, "after": {"eV_against_the_top_on_the_structures_mesh": -0.22, "parting_C8–Si9_Å": 3.77, "bonded": "Si to 1 Ni and 3 Si; C to 1 Si"}}, "at_the_top": {"bonds_to_the_slab_Å": {"Si9–Si(s)": [2.33, 2.35, 2.68], "Si9–Ni(s)": [2.36], "C11–Si(s)": [2.12], "C13–Si(s)": [1.93]}, "own_bonds_Å": {"C1–C5": 1.54, "C5–C8": 1.49, "Si9–Cl10": 2.12, "C8–C11": 1.45, "C11–C13": 1.53, "C13–C15": 1.49, "C8–C17": 1.42, "C15–C17": 1.38}, "bader_charge_e": -0.86, "bader_charges_e": {"C1": 0.03, "C5": 0.05, "C8": -0.06, "Si9": 0.66, "Cl10": -0.73, "C11": -0.38, "C13": -0.58, "C15": -0.05, "C17": -0.03}, "work_function_eV": {"clean": 4.92, "with_it": 4.21}, "d_band_centre_of_the_bonded_atoms_when_clean_eV": -1.9, "largest_move_of_a_slab_atom_Å": 0.69, "wavenumbers_cm-1": "30i 51 69 85 97 129 131 151 160 186 225 235 310 315 366 387 466 586 626 635 734 779 797 866 889 908 944 956 966 996 1022 1039 1071 1151 1176 1217 1254 1290 1318 1355 1405 1430 1440 1444 1456 2894 2906 2947 2991 3017 3019 3022 3105 3125", "structure_Å": "C1 0.00 0.00 4.45; H2 0.76 -0.14 5.23; H3 -0.99 0.04 4.94; H4 0.18 0.97 3.97; C5 0.03 -1.15 3.43; H6 -0.75 -0.96 2.67; H7 -0.21 -2.10 3.93; C8 1.37 -1.25 2.77; Si9 0.51 -3.25 0.86; Cl10 0.25 -4.52 2.54; C11 1.86 -0.26 1.82; H12 1.45 0.75 1.90; C13 3.38 -0.38 1.82; H14 3.85 0.52 2.28; C15 3.63 -1.62 2.59; H16 4.62 -2.05 2.73; C17 2.45 -2.09 3.14; H18 2.36 -2.97 3.77; Si(s) -0.60 -4.52 -0.75; Ni(s) -1.15 -2.08 -0.34; Si(s) 1.03 -0.79 -0.06; Si(s) 2.59 -3.41 -0.22; Si(s) 4.07 -0.46 0.02"}}, "doubts": ["Some of these results are doubtful; see the notes after them."], "notes_on_the_results": {"doubts": ["cyclo[C(CH2CH3)(SiCl)CHCHCHCH]* moves an atom of the slab by 1.14 Å, so it doesn't simply lie on the face as that was cut."]}, "run_times": ["a search for a fragment's poses with the learned potential PET-MAD (108 atoms): 1,006 s on 16 vCPUs (AMD EPYC).", "a search for a step's saddles with the learned potential PET-MAD (108 atoms): 3,006 s on 16 vCPUs (AMD EPYC).", "rev-vdW-DF2 search for a saddle and its ends in our DFT code, with the learned potential PET-MAD choosing the steps, 2 runs (108 atoms): 673 to 889 s each on 16 vCPUs (AMD EPYC, Intel Xeon).", "rev-vdW-DF2 relaxation of a slab in our DFT code (90 atoms): 40 s on 16 vCPUs (AMD EPYC).", "rev-vdW-DF2 single point on a slab in our DFT code, with a search for lower electronic states, 3 runs (90 to 108 atoms): 25 to 374 s each on 16 vCPUs (AMD EPYC).", "r²SCAN+rVV10 single point on a slab in our DFT code, with a search for lower electronic states, 2 runs (90 to 108 atoms): 171 to 239 s each on 16 vCPUs (AMD EPYC, Intel Xeon).", "optB88-vdW single point on a slab in our DFT code, with a search for lower electronic states, 2 runs (90 to 108 atoms): 38 to 105 s each on 16 vCPUs (AMD EPYC).", "RPBE single point on a slab in our DFT code, with a search for lower electronic states, 2 runs (90 to 108 atoms): 40 to 85 s each on 16 vCPUs (AMD EPYC).", "searches for saddles and their ends with a learned potential, and not DFT (108 atoms): 23 s on one shared H100.", "rev-vdW-DF2 force constants of an adsorbate by finite differences in our DFT code, 3 runs (108 atoms): 709 to 913 s each on 16 vCPUs (AMD EPYC, Intel Xeon)."]}